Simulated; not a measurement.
{"formula": "Cu2CdSnS4", "space_group": "I-42m", "property": "phonon-limited carrier mobility", "of": {"carriers": "holes"}, "method": {"name": "An attempt at the Boltzmann equation with all phonons and electron–phonon matrix elements in PBEsol at the structure given", "program": "ABINIT 10.8.3"}, "notes": ["The remaining notes are on the crystal's structure and ground state.", "The ground state's two gaps alone don't show whether spin–orbit coupling has inverted the bands.", "r²SCAN puts Cu's and Ag's filled d levels too high, so such a compound's gap is typically 0.6 to 1.1 eV too narrow, and can close."], "caution": "Some of these results are doubtful; see the notes after them.", "structure": {"cell": {"a": 5.583, "c": 10.879}, "sites": [["Cu", "4d", 0, 0.5, 0.25], ["Cd", "2a", 0, 0, 0], ["Sn", "2b", 0, 0, 0.5], ["S", "8i", 0.2415, 0.2415, 0.3603]], "relaxed_in": "r²SCAN", "starting_structure": "a calculated one from the Materials Project"}, "values": {"drift_mobility_300K_cm2_per_V_s": null}, "ground_state": {"method": "r²SCAN", "program": "our DFT code", "energy_above_hull_meV_per_atom": 6, "magnetic_order": "none"}, "notes_on_the_results": {"notes": ["No value is given, since we calculate the scattering in PBEsol, in which this crystal's valence and conduction bands overlap or lie under 0.1 eV apart, or else meet once spin–orbit coupling is added."], "on_the_method": {"known_error": "It leaves out defects, dopants, polarons and two-phonon scattering, and our tests, in which ten mobilities came out 0.7 to 3.2 times those measured, had no run that failed a check, as this one did."}}, "run_times": {"this_property": ["ABINIT, PBEsol search for band valleys with its ground state (8 atoms): 7.5 min on 32 vCPUs (AMD EPYC)."]}}